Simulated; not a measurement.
{"formula": "Ca4Mg3H14", "space_group": "P-62m", "property": "lattice thermal conductivity", "of": {"temperature_K": 300}, "method": {"name": "harmonic phonons by finite displacements in r²SCAN", "program": "Our DFT code for the forces and phonopy 4.13 for the interpolation, with our own scripts for the force constants and sums", "known_error": "In our tests of r²SCAN, 11 of 136 crystals with a measured structure had an imaginary mode, and in 7 crystals whose lowest mode was at 20i to 73i cm⁻¹, VASP's lay within 9 cm⁻¹ of it."}, "notes": ["The remaining notes are on the crystal's structure and ground state.", "The gap in r²SCAN is typically 20 to 30% too narrow, by our tests."], "caution": "Some of these results are doubtful; see the notes after them.", "values": {"conductivity_W_per_m_K": null}, "structure": {"cell": {"a": 6.208, "c": 6.859}, "sites": [["Ca", "2c", "1/3", "2/3", 0], ["Ca", "2e", 0, 0, 0.2334], ["Mg", "3g", 0.4419, 0, 0.5], ["H", "2d", "1/3", "2/3", 0.5], ["H", "3f", 0.7372, 0, 0], ["H", "3g", 0.7691, 0, 0.5], ["H", "6i", 0.3883, 0, 0.2247]], "relaxed_in": "r²SCAN", "starting_structure": "a calculated one from the Materials Project"}, "ground_state": {"method": "r²SCAN", "program": "our DFT code", "energy_above_hull_meV_per_atom": 1, "magnetic_order": "none"}, "notes_on_the_results": {"notes": ["No conductivity was calculated, since the Boltzmann equation needs every phonon to be real.", "There are imaginary modes at 1 of the 5 wavevectors that were calculated. The lowest calculated mode is 83i cm⁻¹ at K. It has 75% of its kinetic energy on Mg and 23% on H, and moves the atoms mostly perpendicular to c. H moves furthest. So the crystal would distort at 0 K, unless zero-point motion prevents it. Heat can make such a structure stable, which harmonic phonons can't show."]}, "run_times": {"this_property": ["Our DFT code, r²SCAN single point, 2 runs (21 atoms): 12 s (4×4×4 k-mesh) and 18 s (108 k-points) on 4 vCPUs (AMD EPYC).", "Our DFT code, r²SCAN single point, 78 runs: from 5 s (21 atoms, 4×4×4 k-mesh) to 28 s (63 atoms, 36 k-points) on 16 vCPUs (AMD EPYC), summing to 18 min.", "Our DFT code, r²SCAN DFPT permittivity and Born charges with their ground state (21 atoms, 4×4×4 k-mesh, further k-points of its own for the field's response): 13 s on 16 vCPUs (AMD EPYC).", "phonopy, phonon spectrum and thermal properties from given force constants (21 atoms): 10 s on 4 vCPUs (Intel Xeon).", "phonopy, phonon density of states from given force constants (21 atoms): 4 s on 4 vCPUs (Intel Xeon).", "Together these used 4.8 vCPU-hours."]}}